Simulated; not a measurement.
{"formula": "SnSi2O6", "space_group": "C2/c", "property": "band gap", "method": {"name": "HSE06, without phonons or spin–orbit coupling, but for the values that name the coupling", "program": "dft"}, "notes": ["HSE06's band edges were sought on its k-mesh, at points where the ground state's bands lie at or near their edges, and where its own levels pointed to a narrower gap. So a place that symmetry doesn't fix is usually taken from those bands, and is only rough.", "The change that spin–orbit coupling makes to the gap is from HSE06 made self-consistent with it.", "Coordinates of k are in the reciprocal axes of the conventional cell."], "values": {"band_gap_eV": 5.26, "gap_type": "indirect", "valence_top_at": "near k = (0, 0.67, 0)", "conduction_bottom_at": "Γ", "least_direct_gap_eV": 5.33, "least_direct_gap_at": "Γ", "band_gap_with_spin_orbit_eV": 5.26, "least_direct_gap_with_spin_orbit_eV": 5.33}, "structure": {"cell": {"a": 9.703, "b": 8.918, "c": 5.355, "beta": 109.59}, "sites": [["Sn", "4e", 0, 0.1085, 0.25], ["Si", "8f", 0.1982, 0.4163, 0.2387], ["O", "8f", 0.1195, 0.0689, 0.6461], ["O", "8f", 0.143, 0.4935, 0.4618], ["O", "8f", 0.1474, 0.2452, 0.1975]], "relaxed_in": "r²SCAN", "starting_structure": "a calculated one from the Materials Project"}, "ground_state": {"method": "r²SCAN", "program": "dft", "energy_above_hull_meV_per_atom": 52, "band_gap_eV": 4.11, "band_gap_with_spin_orbit_eV": 4.12, "magnetic_order": "none"}, "notes_on_the_results": {"on_the_method": {"known_error": "In our tests on crystals other than halides to which it gave 4 to 6 eV, HSE06 missed 14 measured band gaps by 0.4 eV on average, nearly always too narrow, and 28 edges of absorption by as much, either way."}}, "run_times": {"this_property": ["HSE06 single point with band energies, 2 runs (18 atoms, bands at 1 k-point): 34 s (18 k-points) and 41 s (30 k-points) on 16 vCPUs (AMD EPYC).", "HSE06+SOC single point with band energies (18 atoms, 18 k-points, bands at 1 k-point): 2.8 min on 16 vCPUs (AMD EPYC).", "Together these used 65 vCPU-minutes."]}}